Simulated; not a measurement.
{"formula": "LiScGeO4", "space_group": "Pnma", "property": "large polarons", "method": {"name": "r²SCAN, by Fröhlich's model and Feynman's solution of it, from the band masses, the Born charges and the vibrations at Γ", "program": "dft", "known_error": "In our tests on six simple semiconductors and halides, the electrons' coupling lay within 20% of the value that follows from measurements in five (listed by Devreese, arXiv:cond-mat/0004497) and was half of it in CuCl (whose measured phonon we took from memory), and holes, edges of d or f bands and compounds of Pb, Bi or Po weren't tested."}, "notes": ["Masses are in electron masses, at the polar phonons' energy from each band edge, and α is the Fröhlich coupling. The model leaves out short-range forces, which can trap a carrier whatever its α.", "Here k is in the reciprocal vectors of the cell that is given.", "The remaining notes are on the crystal's structure and ground state.", "The gap in r²SCAN is typically 20 to 30% too narrow, by our tests."], "structure": {"cell": {"a": 10.653, "b": 5.992, "c": 4.963}, "sites": [["Li", "4a", 0, 0, 0], ["Sc", "4c", 0.2285, 0.25, 0.4966], ["Ge", "4c", 0.4105, 0.25, 0.052], ["O", "4c", 0.0585, 0.25, 0.2982], ["O", "4c", 0.4037, 0.25, 0.7047], ["O", "8d", 0.1723, 0.5296, 0.7155]], "relaxed_in": "r²SCAN", "starting_structure": "a calculated one from the Materials Project"}, "values": {"electron_frohlich_coupling": 2.35, "electron_polaron_binding_meV": 178, "electron_polaron_mass_m_e": 1.1, "hole_frohlich_coupling": 5.68, "hole_polaron_binding_meV": null, "hole_polaron_mass_m_e": null, "mean_longitudinal_polar_phonon_meV": 73}, "ground_state": {"method": "r²SCAN", "program": "dft", "energy_above_hull_meV_per_atom": 5, "magnetic_order": "none"}, "notes_on_the_results": {"notes": ["ε∞ is 3.47 and ε₀ is 13.1, and 1/ε∞ − 1/ε₀, as a mean over directions, is 0.211. The longitudinal polar modes that screen most lie between 47 and 107 meV.", "Electrons, at Γ: the conductivity mass is 0.67, and α uses ⟨√m⟩² = 0.64. Summed over the polar modes, α is 2.35, and with a mean phonon of 74 meV the length √(ħ/2mω) is 9.0 Å. The polaron is bound by 178 meV, and its mass is 1.1.", "Holes, at a point near k = (0.33, 0, 0): the conductivity mass is 2.6, and α uses ⟨√m⟩² = 3.8, over 2 bands. Summed over the polar modes, α is 5.68, and with a mean phonon of 73 meV the length √(ħ/2mω) is 3.7 Å. The polaron is bound by 462 meV, and its mass is 38. With the band's anisotropy, the coupling adds to the polaron's mass, to first order, as α = 8.89 would in a round band. The bands' mixing, which is left out, would make the polaron heavier. By direction and band, the masses run from about 0.77 to 48 or more, so one mass stands for them only roughly. The polaron's binding and mass count as no value, since so strongly coupled a carrier may well trap itself and hop, which a large polaron's model doesn't describe.", "Each band within 0.12 eV of an edge is calculated out to 0.4 Å⁻¹ from it, and interpolated smoothly between the calculated directions. The conductivity mass is from the carriers' mean squared speed in those bands, by Boltzmann's weights. Their kT is set to two fifths of the phonons' energy, so that a parabolic band's current would be carried at that energy.", "For the coupling and the range of masses, a band is taken as a parabola in each direction, which understates α and the polaron's mass where it flattens further out. Where it doesn't reach the phonons' energy, the parabola is fitted where it comes nearest to that, and is rough. In the coupling, a split-off band counts by its Boltzmann factor at 300 K, or is left out if it's over 0.04 eV away and flat in some direction. A polaron's mass is the conductivity mass times the factor that Feynman's whole solution gives for the ellipsoid that best fits its band."]}, "run_times": {"this_property": ["r²SCAN DFPT Γ-point phonons, permittivity and Born charges with their ground state (28 atoms, 36 k-points, further k-points of its own for the field's response): 41 s on 16 vCPUs (AMD EPYC).", "r²SCAN single point with band energies, 2 runs (28 atoms, 36 k-points): 8 s (bands at 56 k-points) and 11 s (bands at 99 k-points) on 16 vCPUs (AMD EPYC).", "r²SCAN single point with band energies (28 atoms, 36 k-points, bands at 1 k-point): 19 s on 4 vCPUs (Intel Xeon).", "Together these used 17 vCPU-minutes."]}}